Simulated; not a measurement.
{"formula": "BaYAgO3", "space_group": "P2_1/m", "property": "electric field gradients and quadrupole couplings", "method": {"name": "r²SCAN", "program": "dft", "known_error": "In our tests on 74 crystals, 83 quadrupole couplings of various elements lay typically 10% from the measured ones, and within 25% four times in five, though small ones can be far off."}, "notes": ["The gradients are for atoms at rest. Vzz is the tensor's principal value of largest size. A coupling is the size of eQVzz/h, for the isotope's tabulated quadrupole moment Q (Stone, IAEA, INDC(NDS)-0833, 2021). A site's number counts its element's sites in the structure's order.", "The remaining notes are on the crystal's structure and ground state.", "r²SCAN puts Cu's and Ag's filled d levels too high, so such a compound's gap is typically 0.8 to 1.5 eV too narrow, and can close."], "structure": {"cell": {"a": 6.893, "b": 3.608, "c": 9.23, "beta": 104.18}, "sites": [["Ag", "2e", 0.1848, 0.25, 0.0023], ["Ba", "2e", 0.4601, 0.25, 0.6918], ["Y", "2e", 0.0376, 0.25, 0.3439], ["O", "2e", 0.131, 0.25, 0.7741], ["O", "2e", 0.2825, 0.25, 0.2306], ["O", "2e", 0.8083, 0.25, 0.4976]], "relaxed_in": "r²SCAN", "starting_structure": "a calculated one from the Alexandria database"}, "values": {"sites": {"Ag": {"Vzz_1e21_V_per_m2": -21.4, "asymmetry": 0.05}, "Ba": {"Vzz_1e21_V_per_m2": -25.8, "asymmetry": 0.77, "isotope": "137Ba", "quadrupole_coupling_size_MHz": 147, "highest_NQR_line_MHz": 80.5}, "Y": {"Vzz_1e21_V_per_m2": 8.79, "asymmetry": 0.01}, "O1": {"Vzz_1e21_V_per_m2": 6.71, "asymmetry": 0.29, "Vzz_axis": "towards a neighbouring Ag", "isotope": "17O", "quadrupole_coupling_size_MHz": 4.16, "highest_NQR_line_MHz": 1.23}, "O2": {"Vzz_1e21_V_per_m2": 8.98, "asymmetry": 0.12, "Vzz_axis": "towards a neighbouring Ag", "isotope": "17O", "quadrupole_coupling_size_MHz": 5.56, "highest_NQR_line_MHz": 1.66}, "O3": {"Vzz_1e21_V_per_m2": -1.44, "asymmetry": 0.26, "Vzz_axis": "at 60° to its shortest bond (to Y)", "isotope": "17O", "quadrupole_coupling_size_MHz": 0.891, "highest_NQR_line_MHz": 0.264}}}, "ground_state": {"method": "r²SCAN", "program": "dft", "energy_above_hull_meV_per_atom": 62, "magnetic_order": "none"}, "notes_on_the_results": {"notes": ["By Löwdin's projections, O1's p orbital along the axis of Vzz holds 1.59 electrons, and the two across it 1.73 each on average; O2's p orbital along the axis of Vzz holds 1.56 electrons, and the two across it 1.73 each on average; O3's p orbital along the axis of Vzz holds 1.69 electrons, and the two across it 1.67 each on average. These counts move charge from anions to cations, so they compare only between sites with like neighbours, and to about 0.03 electron. In our tests an imbalance of under 0.2 electron followed the gradient poorly."]}, "run_times": {"this_property": ["r²SCAN single point with electric field gradients (12 atoms, 168 k-points): 19 s on 4 vCPUs (AMD EPYC).", "r²SCAN single point (12 atoms, 168 k-points): 26 s on 4 vCPUs (AMD EPYC).", "Together these used 3.0 vCPU-minutes."]}}